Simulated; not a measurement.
{"fragment": "CH3C(O)N", "formula": "C2H3NO", "face": "Ni(111)", "about": "Part of a network of reactions for the thermal atomic layer deposition of Ni on itself. The slab was cut from the crystal at rev-vdW-DF2's lattice (a = 3.497 Å), and is 6.1 Å thick, with its lowest 50% of atoms held. It's a magnet in rev-vdW-DF2, with up to 0.7 μB on an atom, and the learned potentials that proposed its structures take no spin. In rev-vdW-DF2's tests of this slab with Cl, CO and an adatom, a finer k-mesh than the energies' moved an energy of adsorption by up to 0.01 eV (0.8%), a wider cell (where the site was the same) by 0.007 eV (0.4%), and more held layers by 0.01 eV (0.6%), where the percentages are of those energies' mean size. r²SCAN+rVV10 makes the clean slab a stronger magnet than rev-vdW-DF2 does (0.81 μB an atom against 0.65), and can stand apart on it: counted from CH₄ and H₂, it puts a C atom 0.48 eV higher, against at most 0.13 on the pure metals without spin.", "method": "Plane-wave PAW DFT. rev-vdW-DF2 made the structures and vibrations, from starts that learned potentials proposed, and r²SCAN+rVV10, optB88-vdW and RPBE are single points on those structures. optB88-vdW is close kin to rev-vdW-DF2, so their agreement shows little, and RPBE has no dispersion, so it binds large fragments too weakly. A star marks what is adsorbed. Each fragment is alone in its cell on a clean face, where a film that grows is crowded and rough. Energies are electronic, with no zero-point energy unless they say so. The slab is Ni64, with its lowest 32 atoms held, in a cell of 0.85 nm² by 22.5 Å, with a dipole correction. Its k-mesh is 2×2 shifted for structures and 3×3 shifted for energies, which are extrapolated from a Gaussian smearing of 0.2 eV. Each energy had a search for lower electronic states. rev-vdW-DF2's also tested for a magnet, and the other methods have spin only where it found one. Free molecules and solids were relaxed in rev-vdW-DF2 too, in cells and meshes of their own, and each method has one cutoff for them and the slab. Atoms count as bonded within 1.22 times the sum of their covalent radii plus 0.1 Å, and hollows of different stacking aren't told apart. Wavenumbers are with the slab held still, so by the reduced mass the stretch of a bond to one of its atoms is too low, by up to about half where that atom is much the lighter.", "search": "The learned potential PET-MAD relaxed 112 starts, which were made by docking it at random sites. It then tried 64 changes to the lowest. Another learned potential relaxed 144 more starts. DFT relaxed 5 of the proposed structures.", "known_errors": ["Against 9 binding energies of H, O and small molecules on Ru, Rh and Ir, derived from measurements, the mean absolute error was 0.33 eV (29% of the mean size) in rev-vdW-DF2, 0.49 (43%) in r²SCAN+rVV10, 0.33 (29%) in optB88-vdW and 0.29 (25%) in RPBE. In rev-vdW-DF2, all of them were too strong. RPBE's error is mostly that of NH₃ and two alkanes, which it binds too weakly or not at all. In rev-vdW-DF2, 7 differences between them of over 0.2 eV (0.61 on average) were 25% off, and 100% had the right sign. So rev-vdW-DF2 missed our pass mark (0.2 eV and 25%, with differences under 50% off and 85% right in sign). Trends between faces are barely tested. No measured case had a halogen, a precursor or a large ligand, or was on Mo or a compound.", "A random 75 early fragments were searched again, about three times as hard and from another seed. In rev-vdW-DF2 that found a state over 0.1 eV lower (3% of a mean formation energy) in 6 of them, by at most 0.8 eV. The larger ones among them had had about 50 to 65 starts on PET-MAD, where later ones have 112."], "first_starts_that_became_something_else_on_PET-MAD": {"CH3NCO*": 1, "CH3CN* + O*": 1}, "formation_energy_eV": {"reaction": "2 CH4(g) + NH3(g) + H2O(g) → CH3C(O)N* + 5 H2(g)", "rev-vdW-DF2": 1.94, "r²SCAN+rVV10": 2.03, "optB88-vdW": 1.82, "RPBE": 3.2, "range": "1.38 eV, 61% of their mean size (0.21 eV without RPBE)", "signs": "agree"}, "in_rev-vdW-DF2": {"bonded": "N to 3 Ni; O to 1 Ni", "bonds_to_the_slab_Å": {"N6–Ni(s)": [1.88, 1.88, 1.89], "O7–Ni(s)": [2.01]}, "own_bonds_Å": {"C1–H2": 1.1, "C1–H3": 1.1, "C1–H4": 1.09, "C1–C5": 1.5, "C5–N6": 1.36, "C5–O7": 1.27}, "bader_charge_e": -0.81, "bader_charges_e": {"C1": 0.03, "H2": 0.04, "H3": 0.04, "H4": 0.04, "C5": 1.24, "N6": -1.12, "O7": -1.09}, "work_function_eV": {"clean": 5.33, "with_it": 4.68}, "d_band_centre_of_the_bonded_atoms_when_clean_eV": -1.46, "moment_of_the_cell_μB": {"clean": 41.45, "with_it": 41.29}, "largest_move_of_a_slab_atom_Å": 0.21, "wavenumbers_cm-1": "48 70 130 154 254 276 366 523 540 642 916 980 1004 1261 1342 1374 1418 1436 2958 3013 3065", "poses_and_their_eV_above_it_on_the_structures_mesh": [["N to 3 Ni; O to 1 Ni", 0.0], ["N to 3 Ni; O to 1 Ni", 0.09]], "structure_Å": "C1 0.00 0.00 3.66; H2 -0.11 1.09 3.74; H3 -1.00 -0.44 3.82; H4 0.70 -0.37 4.41; C5 0.48 -0.35 2.28; N6 -0.26 0.04 1.21; O7 1.56 -1.00 2.13; Ni(s) -1.64 0.83 0.18; Ni(s) -0.44 -1.37 -0.03; Ni(s) 0.87 0.89 -0.03; Ni(s) 2.07 -1.31 0.21"}, "run_times": ["a search for a fragment's poses with the learned potential PET-MAD (71 atoms): 495 s on 16 vCPUs (AMD EPYC).", "relaxations with a learned potential, and not DFT (71 atoms): 22 s on one shared H100.", "rev-vdW-DF2 relaxation of a slab, 6 runs (64 to 71 atoms): 78 to 1,227 s each on 16 vCPUs (AMD EPYC, Intel Xeon).", "rev-vdW-DF2 single point on a slab, with a search for lower electronic states, 3 runs (64 to 71 atoms): 145 to 168 s each on 16 vCPUs (AMD EPYC, Intel Xeon).", "r²SCAN+rVV10 single point on a slab, with a search for lower electronic states, 2 runs (64 to 71 atoms): 550 to 856 s each on 16 vCPUs (Intel Xeon).", "optB88-vdW single point on a slab, with a search for lower electronic states, 2 runs (64 to 71 atoms): 158 to 295 s each on 16 vCPUs (AMD EPYC, Intel Xeon).", "RPBE single point on a slab, with a search for lower electronic states, 2 runs (64 to 71 atoms): 247 to 316 s each on 16 vCPUs (Intel Xeon).", "rev-vdW-DF2 force constants of an adsorbate by finite differences in the DFT code, 2 runs (71 atoms): 728 to 1,241 s each on 16 vCPUs (AMD EPYC, Intel Xeon)."]}